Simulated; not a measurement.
{"material": "amorphous SiO₂/largely crystalline HfO₂ with an oxide layer of 75% Te and 25% Dy", "family": "dipole layers between amorphous silica and largely crystalline hafnia", "design": {"dopant": "Te", "codopant": "Dy", "share": 25}, "added_cations_1e14_per_cm2": {"Dy": 1.81, "Te": 5.44}, "method": "Learned potentials made this structure. NEP89 quenched the two films, and PET-MAD relaxed them, and then, with every mass set to 25 u, melted the middle of the stack at 5000 K, held it at 3200 K for 4.5 ps, cooled it to 1400 K in 9 ps and then to 100 K, and relaxed it. r²SCAN in our DFT code at 500 eV (PAW, Γ point, dipole correction) then relaxed it for up to 12 steps, towards 0.12 eV/Å. Atoms tagged 0 stayed where the potentials put them, and those tagged 2 moved as one body. The undoped stacks' and crystalline oxides' values were calculated beforehand in our DFT code, with the same PAW files. A threshold shift is the vacuum step of a blank, which is the same stack with a layer of HfO₂, less this stack's. The learned potential is poor for open 4f shells, so it melted Y in place of Dy, and only the DFT relaxation tells the two apart. There Dy is trivalent, with its 4f electrons held in the core, so their levels are left out of the gap.", "check_against_measurements": "This method missed its check: for six elements, differences between mean shifts were 0.32 V off, where 0.25 was allowed and predicting no change gives 0.44. That supports a large change's direction, and not its size. The other quantities are unchecked. Measured with Dy alone, in other stacks: about −0.25 V from a 1 nm cap, of which an unknown share reached the interface (Van Elshocht et al., Journal of Vacuum Science and Technology B 27, 209, 2009). No measured shift was compared for Te.", "limits": "There is no silicon channel, gate metal or fixed charge, and the layer was put at the interface by hand. The potentials have no explicit long-range electrostatics. PET-MAD's energies favour large dipoles more than r²SCAN's do, so it probably exaggerates differences between layers. The slab's free faces can set its gap. The melt's height is fixed by an assumed volume for each oxide, which the added thickness mostly repeats.", "note": "This is one small glass. Its step scatters from glass to glass by 0.6 to 1.2 V, depending on the layer, so only the mean of many is a prediction. A state's shares are as our DFT code divides it among the atoms, and another division would give other shares.", "caution": "Some of these results are doubtful; see the notes after them.", "zero_of_the_shifts": "The blank only adds HfO₂ to HfO₂, which should shift nothing, yet its vacuum step lies 0.26 ± 0.05 V from that of the stack with no layer, for an unknown cause. So the zero of these shifts is unsure by about that much, and those from the blank were mostly more negative than the measured ones.", "threshold_shift_of_all_cells_V": {"mean": -0.775, "standard_error": 0.076, "cells": 127, "mean_from_the_stack_with_no_layer": -0.503}, "r2SCAN": {"vacuum_step_hafnia_less_silica_eV": -1.602, "slab_gap_eV": 3.178, "highest_filled_state_shares": {"O": 0.75, "Si": 0.04, "Hf": 0.0, "Dy": 0.0, "Te": 0.21}, "lowest_empty_state_shares": {"O": 0.48, "Si": 0.01, "Hf": 0.02, "Dy": 0.0, "Te": 0.48}, "threshold_shift_V": -0.043, "largest_force_left_eV_per_angstrom": 0.102, "dopants": {"Dy": {"effective_coordination_number": 6.33, "oxygen_bond_angstrom": 2.344, "share_of_its_oxygens_on_Si": 0.33, "share_of_its_oxygens_on_Hf": 0.75}, "Te": {"effective_coordination_number": 3.76, "oxygen_bond_angstrom": 1.975, "share_of_its_oxygens_on_Si": 0.45, "share_of_its_oxygens_on_Hf": 0.4}}, "Si_O_Si_bridges": 41, "oxygens_on_one_Si": 14, "O_O_bonds": 0}, "structure_from_the_learned_potentials": {"cell_angstrom": [10.5, 10.5, 30.0], "elements": "O O O O O O Si Si Si O O O Si O Si Si Si Si O O O O O Si O O O Si O O Si O O O Si O O O Si O O Si O O O O O Si Si O Si O O O O O Si O O Si O Si O Si Si Si O O Si O O O O Hf Hf O Hf Hf O O Hf O O O Hf O O O O O O O Hf O Hf O O O O O Hf Hf O O O Hf Hf Hf O Hf O Hf O O O Hf O Hf O O O O O Hf O O O O O Hf O O Hf O Hf O O O Hf O O Hf Hf O Dy O Te O O Te O O O O Te Te O O Te O O Dy O O O O Te", "tags": "11001100000011010001100001110101101101101100000100001011100001010101011112222112122221212122212121222122211211112112121221211112221211111111221211111111111111111111111", "positions_angstrom": [[3.227, 7.424, 16.506], [2.239, 4.626, 10.163], [2.245, 6.961, 6.045], [9.739, 0.756, 5.258], [2.528, 9.959, 11.687], [7.159, 10.388, 10.126], [4.377, 3.445, 6.826], [8.325, 4.834, 6.607], [2.793, 5.748, 6.973], [3.972, 4.904, 6.194], [1.731, 2.239, 8.896], [9.006, 8.667, 5.586], [3.563, 0.709, 11.501], [9.553, 2.067, 13.486], [6.05, 4.673, 8.834], [5.701, 6.778, 10.732], [5.438, 9.182, 6.662], [8.047, 7.608, 6.383], [8.058, 1.578, 7.029], [6.09, 1.206, 14.856], [2.141, 7.401, 10.51], [2.16, 9.079, 7.795], [0.265, 2.458, 6.835], [9.608, 6.411, 8.617], [4.755, 3.789, 8.386], [7.092, 4.089, 9.962], [1.759, 4.819, 16.378], [6.772, 2.315, 15.891], [3.973, 8.956, 5.987], [0.336, 2.847, 11.09], [6.451, 1.424, 6.907], [6.703, 9.867, 13.06], [0.423, 0.071, 16.758], [10.213, 9.863, 7.465], [1.556, 8.763, 11.169], [2.864, 2.144, 11.243], [1.187, 9.284, 5.388], [5.895, 6.242, 9.206], [6.092, 0.906, 13.238], [9.506, 5.06, 7.719], [9.154, 5.969, 10.129], [2.05, 4.873, 14.751], [5.422, 9.258, 8.306], [1.712, 4.614, 7.445], [3.032, 2.526, 6.712], [6.487, 8.022, 6.256], [5.645, 2.652, 6.194], [2.957, 6.109, 9.932], [9.346, 2.083, 6.169], [3.34, 6.514, 8.286], [2.411, 8.58, 6.26], [6.914, 4.845, 7.453], [4.223, 6.131, 10.981], [8.411, 7.38, 7.992], [0.611, 9.392, 9.979], [6.98, 1.945, 12.418], [1.761, 3.004, 10.38], [0.404, 7.352, 8.389], [8.251, 6.157, 5.67], [1.647, 2.975, 7.467], [6.047, 0.08, 6.103], [0.501, 7.499, 13.883], [5.942, 1.275, 8.44], [8.004, 5.077, 10.948], [10.173, 9.781, 5.844], [5.715, 10.461, 9.336], [8.738, 3.546, 5.685], [4.476, 0.288, 10.263], [0.667, 8.96, 8.409], [1.278, 3.55, 14.168], [0.772, 8.304, 12.515], [4.51, 0.844, 12.825], [8.12, 1.046, 19.709], [1.99, 4.438, 23.209], [8.987, 4.432, 23.216], [0.238, 0.297, 22.918], [0.244, 7.022, 24.311], [7.623, 2.668, 20.715], [4.973, 4.799, 21.07], [7.242, 5.547, 22.931], [8.942, 7.514, 18.378], [7.242, 0.298, 22.925], [5.493, 5.878, 24.742], [0.223, 3.018, 22.727], [3.74, 1.769, 24.311], [4.575, 7.986, 20.209], [1.988, 0.629, 24.728], [5.641, 9.95, 18.648], [5.487, 3.066, 24.695], [8.662, 6.903, 16.499], [1.999, 8.322, 24.674], [3.758, 8.271, 22.722], [0.235, 1.77, 24.31], [3.66, 5.02, 14.765], [3.748, 7.024, 24.31], [0.199, 4.93, 18.625], [8.994, 8.319, 24.688], [5.846, 8.35, 10.99], [1.994, 5.882, 24.734], [1.982, 3.068, 24.677], [5.494, 9.684, 23.206], [0.251, 5.182, 20.513], [8.99, 0.624, 24.735], [3.743, 0.298, 22.916], [5.498, 8.32, 24.685], [7.233, 9.645, 19.949], [4.988, 7.845, 18.161], [5.493, 4.433, 23.218], [9.084, 9.39, 20.993], [3.856, 9.946, 20.25], [2.153, 4.348, 21.059], [1.765, 8.741, 16.932], [5.485, 0.623, 24.733], [7.018, 7.711, 19.0], [0.463, 8.278, 18.485], [7.238, 1.77, 24.318], [1.65, 6.805, 20.745], [8.989, 9.683, 23.208], [3.251, 9.311, 18.326], [8.997, 5.876, 24.739], [3.748, 3.019, 22.729], [2.999, 3.634, 18.647], [3.746, 5.546, 22.926], [3.667, 6.314, 20.718], [8.659, 9.487, 18.234], [3.649, 1.285, 19.636], [10.285, 2.56, 16.126], [8.981, 3.067, 24.693], [7.236, 3.017, 22.732], [1.992, 9.688, 23.202], [5.442, 2.778, 16.723], [0.24, 5.544, 22.925], [3.891, 3.128, 20.385], [1.987, 9.63, 21.036], [0.389, 8.443, 20.612], [8.97, 4.166, 20.996], [9.58, 6.83, 20.202], [5.675, 10.128, 21.166], [1.176, 3.419, 17.771], [0.715, 8.326, 15.246], [0.238, 8.269, 22.725], [7.246, 7.024, 24.317], [9.294, 0.904, 17.866], [7.248, 8.268, 22.727], [4.112, 4.655, 16.94], [5.886, 2.78, 20.007], [8.896, 2.108, 11.602], [2.471, 2.061, 16.618], [2.798, 10.189, 15.778], [8.21, 8.09, 15.082], [5.526, 6.392, 16.58], [1.327, 6.125, 13.967], [6.719, 7.251, 14.369], [4.048, 6.075, 18.758], [9.648, 3.639, 14.562], [7.723, 9.232, 11.532], [0.034, 2.117, 18.769], [8.671, 4.147, 12.083], [4.771, 7.448, 15.155], [5.365, 8.94, 16.264], [6.918, 6.098, 11.6], [4.459, 0.577, 17.127], [7.701, 1.439, 16.89], [9.092, 0.073, 11.942], [9.352, 7.216, 13.824], [7.71, 3.42, 15.187], [1.42, 1.065, 15.397]]}, "structure_after_r2SCAN": {"cell_angstrom": [10.5, 10.5, 30.0], "elements": "O O O O O O Si Si Si O O O Si O Si Si Si Si O O O O O Si O O O Si O O Si O O O Si O O O Si O O Si O O O O O Si Si O Si O O O O O Si O O Si O Si O Si Si Si O O Si O O O O Hf Hf O Hf Hf O O Hf O O O Hf O O O O O O O Hf O Hf O O O O O Hf Hf O O O Hf Hf Hf O Hf O Hf O O O Hf O Hf O O O O O Hf O O O O O Hf O O Hf O Hf O O O Hf O O Hf Hf O Dy O Te O O Te O O O O Te Te O O Te O O Dy O O O O Te", "tags": "11001100000011010001100001110101101101101100000100001011100001010101011112222112122221212122212121222122211211112112121221211112221211111111221211111111111111111111111", "positions_angstrom": [[3.165, 7.63, 16.193], [2.186, 4.656, 10.155], [2.245, 6.961, 6.045], [9.739, 0.756, 5.258], [2.511, 9.988, 11.68], [7.115, 10.377, 10.122], [4.377, 3.445, 6.826], [8.325, 4.834, 6.607], [2.793, 5.748, 6.973], [3.972, 4.904, 6.194], [1.731, 2.239, 8.896], [9.006, 8.667, 5.586], [3.515, 0.755, 11.467], [9.469, 2.123, 13.393], [6.05, 4.673, 8.834], [5.672, 6.774, 10.724], [5.438, 9.182, 6.662], [8.047, 7.608, 6.383], [8.058, 1.578, 7.029], [6.035, 1.346, 14.764], [2.145, 7.443, 10.502], [2.16, 9.079, 7.795], [0.265, 2.458, 6.835], [9.608, 6.411, 8.617], [4.755, 3.789, 8.386], [7.1, 4.104, 9.96], [1.727, 4.954, 16.089], [6.71, 2.571, 15.692], [3.973, 8.956, 5.987], [0.271, 2.853, 11.026], [6.451, 1.424, 6.907], [6.608, 9.952, 13.003], [0.351, 0.23, 16.43], [10.213, 9.863, 7.465], [1.54, 8.811, 11.128], [2.81, 2.182, 11.234], [1.187, 9.284, 5.388], [5.883, 6.242, 9.202], [6.03, 0.997, 13.156], [9.506, 5.06, 7.719], [9.15, 5.988, 10.13], [2.045, 4.944, 14.471], [5.422, 9.258, 8.306], [1.712, 4.614, 7.445], [3.032, 2.526, 6.712], [6.487, 8.022, 6.256], [5.645, 2.652, 6.194], [2.932, 6.125, 9.926], [9.346, 2.083, 6.169], [3.34, 6.514, 8.286], [2.411, 8.58, 6.26], [6.914, 4.845, 7.453], [4.199, 6.128, 10.972], [8.411, 7.38, 7.992], [0.604, 9.446, 9.948], [6.917, 1.999, 12.296], [1.711, 3.033, 10.363], [0.404, 7.352, 8.389], [8.251, 6.157, 5.67], [1.647, 2.975, 7.467], [6.047, 0.08, 6.103], [0.431, 7.506, 13.718], [5.942, 1.275, 8.44], [7.995, 5.107, 10.941], [10.173, 9.781, 5.844], [5.68, 10.469, 9.326], [8.738, 3.546, 5.685], [4.434, 0.315, 10.239], [0.667, 8.96, 8.409], [1.235, 3.641, 13.906], [0.658, 8.406, 12.413], [4.446, 0.932, 12.792], [8.047, 1.313, 19.426], [1.89, 4.706, 22.9], [8.887, 4.7, 22.906], [0.138, 0.565, 22.609], [0.144, 7.29, 24.002], [7.526, 2.94, 20.404], [4.898, 5.066, 20.783], [7.141, 5.815, 22.622], [8.832, 7.77, 18.127], [7.141, 0.566, 22.616], [5.393, 6.146, 24.433], [0.123, 3.286, 22.418], [3.64, 2.037, 24.002], [4.483, 8.24, 19.917], [1.888, 0.897, 24.419], [5.535, 10.222, 18.338], [5.387, 3.334, 24.386], [8.567, 6.973, 16.322], [1.898, 8.59, 24.365], [3.657, 8.539, 22.413], [0.134, 2.038, 24.001], [3.647, 5.094, 14.491], [3.648, 7.292, 24.001], [0.151, 5.086, 18.344], [8.894, 8.587, 24.379], [5.798, 8.351, 10.992], [1.894, 6.15, 24.425], [1.882, 3.336, 24.368], [5.394, 9.952, 22.897], [0.166, 5.425, 20.211], [8.89, 0.892, 24.426], [3.643, 0.566, 22.607], [5.398, 8.588, 24.376], [7.133, 9.942, 19.63], [4.902, 8.08, 17.883], [5.393, 4.701, 22.909], [8.982, 9.636, 20.674], [3.756, 10.206, 19.935], [2.071, 4.623, 20.761], [1.688, 8.936, 16.663], [5.385, 0.891, 24.424], [6.913, 7.987, 18.719], [0.364, 8.547, 18.209], [7.137, 2.038, 24.008], [1.555, 7.068, 20.446], [8.889, 9.951, 22.899], [3.179, 9.548, 18.011], [8.896, 6.144, 24.43], [3.648, 3.287, 22.42], [2.939, 3.859, 18.358], [3.645, 5.814, 22.617], [3.565, 6.58, 20.429], [8.557, 9.741, 17.902], [3.545, 1.555, 19.428], [10.227, 2.714, 15.903], [8.881, 3.335, 24.384], [7.136, 3.285, 22.423], [1.892, 9.956, 22.893], [5.36, 3.035, 16.469], [0.14, 5.812, 22.616], [3.805, 3.391, 20.11], [1.888, 9.889, 20.733], [0.3, 8.709, 20.313], [8.873, 4.43, 20.694], [9.499, 7.063, 19.897], [5.576, 10.382, 20.857], [1.136, 3.579, 17.505], [0.552, 8.32, 15.098], [0.138, 8.537, 22.416], [7.146, 7.292, 24.008], [9.278, 1.135, 17.578], [7.147, 8.536, 22.418], [4.05, 4.873, 16.675], [5.802, 3.054, 19.688], [8.843, 2.077, 11.518], [2.419, 2.192, 16.337], [2.698, 10.34, 15.445], [8.22, 8.113, 14.857], [5.461, 6.61, 16.32], [1.356, 6.211, 13.687], [6.686, 7.367, 14.155], [3.939, 6.332, 18.474], [9.569, 3.785, 14.308], [7.637, 9.244, 11.535], [0.06, 2.245, 18.536], [8.665, 4.171, 12.071], [4.725, 7.642, 14.885], [5.288, 9.151, 15.957], [6.9, 6.115, 11.586], [4.424, 0.757, 16.713], [7.661, 1.785, 16.725], [9.017, 0.098, 11.919], [9.31, 7.105, 13.66], [7.616, 3.634, 14.89], [1.355, 1.245, 15.094]]}, "notes_on_the_results": {"known_limit": "Where our DFT code holds a lanthanide's 4f shell in the core, it uses pslibrary's PAW files with an added f projector. That projector was set by agreement with VASP, so a repeat in VASP isn't wholly independent. "}, "run_times": ["melt and quench of 2 cells with the learned potential PET-MAD, 64 runs (167 atoms): 2,079 to 9,464 s each on 4 vCPUs (AMD EPYC, Intel Xeon).", "r²SCAN relaxation in our DFT code, 127 runs (167 atoms): 166 to 764 s each on 16 vCPUs (AMD EPYC, Intel Xeon).", "HSE06 single point in our DFT code, 4 runs (167 atoms): 463 to 773 s each on 16 vCPUs (AMD EPYC)."]}